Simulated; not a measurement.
{"formula": "Li2Te2O5", "space_group": "Pccn", "property": "relaxed structure and formation energy", "method": {"name": "r²SCAN", "program": "our DFT code", "known_error": "On oxides and halides in our tests, it missed measured formation enthalpies by 0.07 eV per atom and volumes by 1% on average. Its competing phases and elements may have used any of our builds. Put on one zero, their energies agreed within 0.13 meV per atom in nine of ten, but about one magnetic run in fifty ended in another state."}, "notes": ["A learned potential took the relaxation's first steps, and DFT finished it. No distortion of lower symmetry was looked for, except any that an order of spins or orbitals brings, so the crystal may be unstable against one.", "The values with spin–orbit coupling rest on a further run, with no atom moved. All the others leave it out. In our tests on six compounds, our DFT code and VASP differed by 0.01 eV per atom on average in the coupling's effect on the formation energy.", "The hull is built from a list of measured and predicted phases of these elements, in the same method. Most of those were relaxed by a learned potential and then loosely by DFT, which in a few left the potential's cell as it was.", "A label such as Li1 counts that element's sites, in the structure's order.", "The formation energy is relative to bcc Li, trigonal Te and O₂ molecules.", "The gap in r²SCAN is typically 20 to 30% too narrow, by our tests."], "values": {"formation_energy_eV_per_atom": -1.539, "energy_above_hull_meV_per_atom": 0, "cohesive_energy_eV_per_atom": 3.97, "band_gap_eV": 3.41, "gap_is_direct": false, "least_direct_gap_eV": 3.43, "density_g_per_cm3": 4.47, "volume_Å3_per_atom": 14.42, "magnetic_order": "none", "formation_energy_with_spin_orbit_eV_per_atom": -1.527, "band_gap_with_spin_orbit_eV": 3.4, "least_direct_gap_with_spin_orbit_eV": 3.42, "dimensions_of_bonding": 3, "is_polar": false, "nearest_neighbours_Å": {"Te–O": 1.85, "Li–O": 1.94}, "neighbours": {"Li1": "4 O (1 at 1.94, 2 at 1.95 and 1 at 1.96 Å) [LiO₄, with angles of 94 to 120°]", "Li2": "4 O (1 at 1.94, 2 at 1.95 and 1 at 2.11 Å) [LiO₄, with angles of 89 to 120°]", "Te1 and Te2": "4 O (3 at 1.85 to 1.98 and 1 at 2.28 to 2.38 Å)", "O1 and O2": "2 Te (1 at 1.87 to 1.90 and 1 at 2.28 to 2.38 Å) and 1 Li at 1.94 to 1.95 Å", "O3 and O4": "1 Te at 1.85 to 1.86 Å and 3 Li at 1.94 to 2.11 Å", "O5": "2 Te at 1.96 and 1.98 Å (140° apart)"}, "shortest_distances_of_other_pairs_Å": {"Li–Li": 2.65}, "lowest_mixture_of_other_formulas": [{"formula": "Li2TeO3", "space_group": "C2/c", "share_of_atoms": 0.667, "formation_energy_eV_per_atom": -1.774, "structure_is_from": "the Materials Project"}, {"formula": "TeO2", "space_group": "P4_32_12", "share_of_atoms": 0.333, "formation_energy_eV_per_atom": -1.056, "structure_is_from": "the Materials Project"}], "energy_above_that_mixture_meV_per_atom": -4}, "measured": ["Measured at an unlisted temperature: a = 8.170 Å, b = 24.165 Å and c = 5.194 Å (Cachau-Herreillat et al., Journal of Solid State Chemistry 37, 352, 1981; COD 1534345). The relaxed volume is 1.2% larger. In the measured cell, the relaxed fractional coordinates put every atom within 0.10 Å of its measured place.", "Measured: volume 14.24 Å³/atom (diffraction)."], "structure": {"cell": {"a": 8.33, "b": 24.13, "c": 5.164}, "sites": [["Li", "8e", 0.1531, 0.0814, 0.1385], ["Li", "8e", 0.1615, 0.1682, 0.8231], ["Te", "8e", 0.0596, 0.6945, 0.1688], ["Te", "8e", 0.069, 0.5563, 0.8569], ["O", "8e", 0.006, 0.5341, 0.1946], ["O", "8e", 0.0321, 0.2217, 0.6369], ["O", "8e", 0.1204, 0.1607, 0.1929], ["O", "8e", 0.1269, 0.0824, 0.7637], ["O", "8e", 0.1436, 0.6284, 0.9932]], "relaxed_in": "r²SCAN", "before_relaxation": {"source": "a measured one from the Crystallography Open Database", "space_group": "Pccn", "cell": {"a": 8.17, "b": 24.165, "c": 5.194}, "sites": [["Li", "8e", 0.151, 0.081, 0.137], ["Li", "8e", 0.164, 0.172, 0.828], ["Te", "8e", 0.0652, 0.6932, 0.1636], ["Te", "8e", 0.072, 0.5558, 0.8584], ["O", "8e", 0.009, 0.534, 0.198], ["O", "8e", 0.028, 0.2224, 0.632], ["O", "8e", 0.119, 0.1608, 0.195], ["O", "8e", 0.126, 0.0821, 0.767], ["O", "8e", 0.151, 0.6272, 0.991]]}}, "notes_on_the_results": {"notes": ["Its formula gives only the ratio of its atoms. Judged by their distances, some form Te4O10 groups.", "Through its 4 O, each Li shares edges with 2 Li, and corners with 2 Li (Li–O–Li 100 to 103°) and 5 Te. Through its 4 O, Te1 shares corners with 5 Li and 3 Te (Te–O–Te 121 to 140°). Through its 4 O, Te2 shares an edge with 1 Te, and corners with 5 Li and 1 Te (Te–O–Te 140°).", "The strongest bonds, judged by their lengths, form a three-dimensional network, which would be layers without the Te–O bonds of 2.38 Å or more.", "Another structure of this formula, a measured one (COD 1534344) in space group P2_1/c, lies 1 meV per atom below the crystal, which counts as a tie, and its volume is about 2% smaller.", "The relaxed crystal is itself among the listed phases, one from the Materials Project, and the Materials Project or the COD lists a sample in its space group.", "No moments survive from a start with parallel spins.", "The band gap is indirect, from the zone-boundary point k = (0.5, 0.5, 0) to a point near k = (0.22, 0, 0). At their nearest, the two edges' k-points lie 0.25 Å⁻¹ apart. The least direct gap lies at a point near k = (0.39, 0, 0). Here k is in the reciprocal axes of the conventional cell."]}, "run_times": {"relaxation_and_ground_state": ["The learned potential PET-MAD, first guess at the structure, which DFT may not use (72 atoms): 16 s on 4 vCPUs (Intel Xeon).", "Our DFT code, r²SCAN single point, 2 runs (72 atoms): 20 s (8 k-points) and 65 s (15 k-points, spin-polarised) on 4 vCPUs (Intel Xeon).", "Our DFT code, r²SCAN single point (72 atoms, 48 k-points): 19 s on 16 vCPUs (AMD EPYC).", "Our DFT code, r²SCAN relaxation (72 atoms, 15 k-points, 10 steps): 23 s on 16 vCPUs (Intel Xeon).", "Our DFT code, r²SCAN single point with band energies, 2 runs (72 atoms, 15 k-points): 18 s (bands at 22 k-points) and 38 s (bands at 37 k-points) on 16 vCPUs (AMD EPYC).", "Our DFT code, r²SCAN single point with band energies (72 atoms, 15 k-points, bands at 8 k-points): 3 s on one H100 GPU.", "Our DFT code, r²SCAN+SOC single point with band energies (72 atoms, 8 k-points, bands at 13 k-points): 78 s on 16 vCPUs (AMD EPYC).", "Together these used 54 vCPU-minutes and 3 s of an H100."]}}